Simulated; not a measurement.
{"formula": "LaAgTa2O7", "space_group": "I-4m2", "property": "dielectric response", "method": {"name": "r²SCAN perturbation theory, at 0 K", "program": "dft", "known_error": "In our tests against measurements, in r²SCAN, electronic permittivities under 5, in transition metals' compounds, were typically 10% off (4 crystals), and static ones from 20 to 40 were 16% off (20, mostly measured at room temperature)."}, "notes": ["The indices and the reflectance, at normal incidence, hold well below the gap and above the vibrations, and the polarisability is by Clausius and Mossotti's relation. A single permittivity is a mean over directions, and the single index and the reflectance follow from the mean electronic permittivity. The principal indices are listed lowest first, and the birefringence is their spread.", "Tensors have x along a and y in the plane of a and b, and a Born tensor is that of the atom at its site's listed position, with a row for each direction of the field. An element's sites are numbered in the structure's order.", "The listed frequencies are harmonic, at Γ and transverse, with each degenerate set given once. Stability away from Γ wasn't calculated.", "The static permittivity is for a cell that keeps its shape, so it leaves out any part from a piezoelectric strain.", "The values leave out spin–orbit coupling.", "The remaining notes are on the crystal's structure and ground state.", "r²SCAN puts Cu's and Ag's filled d levels too high, so such a compound's gap is typically 0.8 to 1.5 eV too narrow, and can close.", "With spin–orbit coupling a gap in r²SCAN is usually too narrow, so it needn't be nearer the real one than the gap without."], "structure": {"cell": {"a": 3.886, "c": 21.496}, "sites": [["Ag", "2a", 0, 0, 0], ["La", "2c", 0, 0.5, 0.25], ["Ta", "4f", 0, 0.5, 0.6446], ["O", "2d", 0, 0.5, 0.75], ["O", "4e", 0, 0, 0.1637], ["O", "4e", 0, 0, 0.3352], ["O", "4f", 0, 0.5, 0.5613]], "relaxed_in": "r²SCAN", "starting_structure": "a calculated one from the Materials Project"}, "values": {"static_permittivity": 36.1, "electronic_permittivity": 4.34, "ionic_permittivity": 31.7, "refractive_index": 2.08, "principal_refractive_indices": [2.075, 2.075, 2.103], "birefringence": 0.028, "reflectance_below_the_gap": 0.124, "electronic_polarisability_Å3_per_formula_unit": 20.4, "static_permittivity_tensor": [[48.0, 0, 0], [0, 48.0, 0], [0, 0, 12.1]], "electronic_permittivity_tensor": [[4.3, 0, 0], [0, 4.3, 0], [0, 0, 4.42]], "born_charges_e": [{"site": "Ag", "mean": 1.31, "tensor": [[1.17, 0, 0], [0, 1.17, 0], [0, 0, 1.6]]}, {"site": "La", "mean": 4.17, "tensor": [[4.46, 0, 0], [0, 4.46, 0], [0, 0, 3.61]]}, {"site": "Ta", "mean": 6.32, "tensor": [[6.7, 0, 0], [0, 6.56, 0], [0, 0, 5.71]]}, {"site": "O1", "mean": -2.89, "tensor": [[-2.67, 0, 0], [0, -2.67, 0], [0, 0, -3.31]]}, {"site": "O2", "mean": -2.86, "tensor": [[-5.15, 0, 0], [0, -1.87, 0], [0, 0, -1.56]]}, {"site": "O3", "mean": -2.82, "tensor": [[-5.03, 0, 0], [0, -1.92, 0], [0, 0, -1.51]]}, {"site": "O4", "mean": -1.94, "tensor": [[-1.41, 0, 0], [0, -0.82, 0], [0, 0, -3.59]]}], "infrared_active_frequencies_cm-1": [44, 72, 87, 92, 170, 181, 196, 220, 249, 273, 318, 395, 514, 632, 643, 838], "permittivity_that_each_adds": [0.25, 14.1, 0.91, 1.11, 0.04, 0.37, 11.3, 0.15, 1.15, 0.01, 0.02, 1.02, 0.2, 0.02, 0.94, 0.16], "other_optical_frequencies_cm-1": [120, 293, 464, 906], "highest_polar_longitudinal_frequency_cm-1": 898}, "ground_state": {"method": "r²SCAN", "program": "dft", "energy_above_hull_meV_per_atom": 57, "magnetic_order": "none"}, "notes_on_the_results": {"notes": ["Of the 31.7 that the ions add to the mean permittivity, 14.1 comes from the vibration at 72 cm⁻¹ (kinetic energy 62% La, 22% Ta and 15% O) and 11.3 from that at 196 cm⁻¹ (81% O and 19% Ta). The lowest vibration that adds 0.1 or more is at 44 cm⁻¹ (76% Ag and 11% La), and adds 0.25. The polar vibrations' mean frequency, weighted by what each adds and taken over inverse squares, is 97 cm⁻¹.", "The lowest optical vibration's kinetic energy is 76% Ag and 11% La, and the highest one's 92% O."]}, "run_times": {"this_property": ["r²SCAN DFPT Γ-point phonons, permittivity and Born charges with their ground state (11 atoms, 100 k-points, further k-points of its own for the field's response): 62 s on 16 vCPUs (Intel Xeon)."]}}